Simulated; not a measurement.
{"formula": "Ca2Pd6Te", "space_group": "C2/m", "property": "relaxed structure and formation energy", "method": {"name": "r²SCAN", "program": "dft", "known_error": "On alloys and other crystals with few anions or none in our tests, it missed measured formation enthalpies by 0.05 eV per atom and volumes by 1.5% on average. Its competing phases and elements may have used any of our builds. Put on one zero, their energies agreed within 0.13 meV per atom in nine of ten, but about one magnetic run in fifty ended in another state."}, "notes": ["A learned potential took the relaxation's first steps, and DFT finished it. No distortion of lower symmetry was looked for, except any that an order of spins or orbitals brings, so the crystal may be unstable against one.", "The values with spin–orbit coupling rest on a further run, with no atom moved. All the others leave it out.", "The hull is built from a list of measured and predicted phases of these elements, in the same method. Most of those were relaxed by a learned potential and then loosely by DFT, which in a few left the potential's cell as it was.", "In our tests the cohesive energies of 22 transition metals missed by 0.4 eV per atom on average, and a compound carries its elements' errors in proportion.", "The states at the Fermi level are averaged over about 0.1 eV.", "A label such as Pd1 counts that element's sites, in the structure's order.", "The formation energy is relative to fcc Ca, fcc Pd (ferromagnetic in r²SCAN, unlike the real metal; the moments lower that metal by about 10 meV per Pd atom) and trigonal Te.", "Our list of phases has no other structure of this formula, so none was compared."], "structure": {"cell": {"a": 9.947, "b": 5.675, "c": 6.311, "beta": 104.08}, "sites": [["Ca", "4i", 0.3614, 0, 0.1678], ["Pd", "4i", 0.1191, 0, 0.6796], ["Pd", "8j", 0.1422, 0.2593, 0.321], ["Te", "2a", 0, 0, 0]], "relaxed_in": "r²SCAN", "before_relaxation": {"source": "a calculated one from the Alexandria database", "space_group": "C2/m", "cell": {"a": 10.046, "b": 5.764, "c": 6.299, "beta": 104.17}, "sites": [["Ca", "4i", 0.3604, 0, 0.1691], ["Pd", "4i", 0.1213, 0, 0.6823], ["Pd", "8j", 0.1401, 0.2612, 0.3202], ["Te", "2a", 0, 0, 0]]}}, "values": {"formation_energy_eV_per_atom": -0.603, "energy_above_hull_meV_per_atom": 79, "cohesive_energy_eV_per_atom": 4.05, "band_gap_eV": 0.0, "states_at_fermi_level_per_eV_per_atom": 0.53, "unenhanced_sommerfeld_coefficient_mJ_per_K2_per_mol_of_atoms": 1.25, "density_g_per_cm3": 8.13, "volume_Å3_per_atom": 19.19, "magnetic_order": "none", "formation_energy_with_spin_orbit_eV_per_atom": -0.595, "band_gap_with_spin_orbit_eV": 0.0, "states_at_fermi_level_with_spin_orbit_per_eV_per_atom": 0.52, "dimensions_of_bonding": 3, "is_polar": false, "nearest_neighbours_Å": {"Pd–Te": 2.58, "Ca–Pd": 2.98}, "neighbours": {"Ca": "11 Pd at 2.98 to 3.51 Å and 3 Te (2 at 3.43 and 1 at 3.49 Å)", "Pd1": "1 Te at 2.58 Å, 7 Pd at 2.74 to 2.99 Å and 3 Ca (2 at 2.99 and 1 at 3.42 Å)", "Pd2": "1 Te at 2.62 Å, 6 Pd at 2.71 to 2.99 Å and 4 Ca at 2.98 to 3.51 Å", "Te": "6 Pd (2 at 2.58 and 4 at 2.62 Å) and 6 Ca (4 at 3.43 and 2 at 3.49 Å)"}, "shortest_distances_of_other_pairs_Å": {"Ca–Ca": 3.86}, "lowest_mixture_of_other_formulas": [{"formula": "CaPd3", "space_group": "R-3m", "share_of_atoms": 0.444, "formation_energy_eV_per_atom": -0.571, "structure_is_by_analogy": true}, {"formula": "Pd", "share_of_atoms": 0.333}, {"formula": "CaTe", "space_group": "Fm-3m", "share_of_atoms": 0.222, "formation_energy_eV_per_atom": -1.925, "structure_is_from": "the Materials Project"}], "energy_above_that_mixture_meV_per_atom": 79}, "notes_on_the_results": {"notes": ["Through its 3 Te, Ca shares edges with 3 Ca, and corners with 9 Ca (Ca–Te–Ca 112 to 180°). That count leaves out Pd.", "No lower state came from starting with parallel spins."]}, "run_times": {"relaxation_and_ground_state": ["The learned potential PET-MAD, first guess at the structure, which DFT may not use (9 atoms): 13 s on 4 vCPUs (AMD EPYC).", "r²SCAN single point, 4 runs (9 atoms): from 13 s (180 k-points, light settings) to 21 s (180 k-points, spin-polarised, light settings) on 4 vCPUs (AMD EPYC), summing to 69 s.", "r²SCAN single point (9 atoms, 540 k-points): 14 s on 16 vCPUs (AMD EPYC).", "r²SCAN relaxation (9 atoms, 245 k-points, 6 steps): 15 s on 16 vCPUs (AMD EPYC).", "r²SCAN single point with band energies (9 atoms, 288 k-points, bands at 375 k-points): 24 s on 16 vCPUs (AMD EPYC).", "r²SCAN single point with density of states (9 atoms, 100 k-points, 800-point k-mesh for the density of states): 10 s on 16 vCPUs (AMD EPYC).", "r²SCAN+SOC single point with density of states (9 atoms, 100 k-points, 800-point k-mesh for the density of states): 48 s on 16 vCPUs (AMD EPYC).", "Together these used 35 vCPU-minutes."]}}